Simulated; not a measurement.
{"formula": "Zn2NCl", "space_group": "I-42d", "property": "band gap", "method": {"name": "HSE06, without phonons or spin–orbit coupling, but for the values that name the coupling", "program": "dft", "known_error": "In our tests on 150 semiconductors to which it gave 1 to 4 eV, HSE06 missed the measured gap by 0.3 eV on average, and was up to about 1 eV too narrow in ionic ones."}, "values": {"band_gap_eV": 3.17, "gap_type": "direct", "valence_top_at": "Γ", "conduction_bottom_at": "Γ", "least_direct_gap_eV": 3.17, "band_gap_with_spin_orbit_eV": 3.16}, "measured": ["Measured on Zn2NCl (Pna21): band gap 3.21 eV."], "structure": {"cell": {"a": 5.214, "c": 9.658}, "sites": [["Zn", "8d", 0.1278, 0.25, 0.125], ["N", "4a", 0, 0, 0], ["Cl", "4b", 0, 0, 0.5]], "relaxed_in": "r²SCAN", "starting_structure": "a calculated one from the Open Quantum Materials Database"}, "ground_state": {"method": "r²SCAN", "program": "dft", "energy_above_hull_meV_per_atom": 14, "band_gap_eV": 2.24, "magnetic_order": "none"}, "notes_on_the_results": {"notes": ["The gap with spin–orbit coupling is HSE06's, less the 0.01 eV that the coupling takes from the gap in r²SCAN on this structure.", "The remaining notes are on the crystal's structure and ground state.", "The crystal lies 14 meV per atom above another structure of this formula, one from the Materials Project in space group Pna2_1."]}, "run_times": {"this_property": ["HSE06 single point with band energies (8 atoms, 75 k-points, bands at 3 k-points): 12 s on 16 vCPUs (Intel Xeon).", "r²SCAN+SOC single point with band energies (8 atoms, 75 k-points, with a search for the band edges over many further k-points): 21 s on 16 vCPUs (Intel Xeon).", "Together these used 8.8 vCPU-minutes.", "Of these, the runs added for a study of the band edges with spin–orbit coupling (methods run: r²SCAN+SOC) used 5.6 vCPU-minutes.", "A calculation may also rest on runs that weren't added for it."]}}